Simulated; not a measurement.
{"formula": "La2CoFeO6", "space_group": "R-3", "property": "band gap", "method": {"name": "HSE06, without phonons or spin–orbit coupling", "program": "dft", "known_error": "In our tests on 44 magnetic insulators of 3d metals, HSE06 missed the measured gap, mostly an edge of absorption, by 0.7 eV on average, and was usually too wide."}, "notes": ["The least direct gap is taken within one spin.", "If this gap lies between the filled and the empty d levels of Co, HSE06 may overstate it, since in pyrite it sets such levels over 1 eV farther apart than GW does (Zhang and Jiang, 2021, Front. Chem. 9, 747972).", "HSE06's band edges were sought on its k-mesh, at points where the ground state's bands lie at or near their edges, and where its own levels pointed to a narrower gap. So a place that symmetry doesn't fix is usually taken from those bands, and is only rough.", "Excitations within a partly filled d shell can absorb light far below this gap.", "Coordinates of k are in the reciprocal axes of the conventional cell.", "The remaining notes are on the crystal's structure and ground state.", "r²SCAN+U can choose the wrong magnetic order, or give one to a crystal that really has none."], "structure": {"cell": {"a": 5.506, "c": 13.234}, "sites": [["La", "6c", 0, 0, 0.2491], ["Co", "3a", 0, 0, 0], ["Fe", "3b", 0, 0, 0.5], ["O", "18f", 0.0061, 0.4447, 0.7491]], "relaxed_in": "r²SCAN+U (U = 2.3 eV on Co and 2.5 eV on Fe)", "starting_structure": "a calculated one from the Open Quantum Materials Database"}, "values": {"band_gap_eV": 3.03, "gap_type": "between opposite spins", "valence_top_at": "zone-boundary point k = (0.5, 0, 0.5)", "conduction_bottom_at": "Γ", "least_direct_gap_eV": 3.5, "least_direct_gap_at": "near k = (0.29, −0.25, 0.54)", "sizes_of_the_largest_moments_within_atomic_spheres_μB": {"Fe": 3.97, "Co": 0.16}}, "ground_state": {"method": "r²SCAN+U", "program": "dft", "energy_above_hull_meV_per_atom": 0, "band_gap_eV": 2.07, "magnetic_order": "ferromagnetic"}, "notes_on_the_results": {"notes": ["The valence top is in the majority spin, and the conduction bottom in the other."]}, "run_times": {"this_property": ["HSE06 single point with band energies (10 atoms, 4×4×4 k-mesh, bands at 3 k-points, spin-polarised): 39 s on 16 vCPUs (AMD EPYC)."]}}